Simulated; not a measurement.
{"formula": "La2ScAl2", "space_group": "P4/mbm", "property": "optical response and colour of a metal", "method": {"name": "r²SCAN", "program": "dft", "known_error": "In our tests on 21 metals, its reflectance near 633 nm missed the measured one by 4 percentage points in the median, but by 19 to 28 in copper, TiN and AuAl₂, and in an earlier test by 38 in VN."}, "notes": ["The spectrum is that of independent particles, without local fields or spin–orbit coupling. The free electrons' damping isn't calculated, but taken as 0.1 eV. The transitions between bands are smeared by 0.1 eV, and their lifetimes, which would smooth peaks and dips, are left out.", "A reflectance is a flat surface's at normal incidence, and the colour is that of its mirror reflection in daylight. They and ε are means over polarisations. The film is free-standing and has that mean ε, and the sunlight is AM1.5G. The sphere is far smaller than the wavelength, and a value for a range is a mean over photon energy. The dip is the lowest clear local minimum from 390 to 750 nm, and its place is only rough.", "r²SCAN misplaces the f levels of La, so the transitions from or to them are unreliable.", "The lowest plasmon is taken as the first energy at which ε₁ rises through zero with an ε₂ under 2, or under 5 if that zero is sharp. The strongest peak of energy loss can lie far higher. Over 8 eV ε₁ often grazes zero, so the plasmon can be many eV wide, and another zero could have counted. Its energy hasn't been tested against measurement."], "values": {"unscreened_plasma_energy_of_free_electrons_eV": 2.54, "least_unscreened_plasma_energy_over_polarisations_eV": 2.46, "polarisation_of_plasmon_and_onset": "none, as they are those of the mean ε", "lowest_plasmon_eV": 12.03, "interband_onset_eV": null, "reflectance_percent": {"450 nm": 51, "550 nm": 53, "633 nm": 50, "650 nm": 50}, "permittivity_at_633_nm": {"ε1": -0.58, "ε2": 15}, "dip_in_reflectance": {"wavelength_nm": 630, "reflectance_percent": 50}, "interband_ε2": {"0.5 eV": 50, "0.75 eV": 58, "1 eV": 47, "1.25 eV": 29, "1.5 eV": 17, "2 eV": 15, "3 eV": 10, "5 eV": 8.6}, "plasmonic_quality_−ε1/ε2_at_633_nm": 0.04, "colour_CIELAB": {"L*": 78, "a*": -3, "b*": 1, "C*": 3}, "sunlight_absorbed_by_an_opaque_piece_percent": 41, "daylight_through_a_10_nm_film_percent": 29, "width_of_hyperbolic_range_eV": 0.0, "absorption_of_a_small_sphere_in_water_um2_per_um3": {"400 to 700 nm": 21, "700 to 1350 nm": 6.5}, "mean_interband_ε2_from_800_to_2500_nm": 41}, "structure": {"cell": {"a": 7.792, "c": 4.726}, "sites": [["La", "4g", 0.1747, 0.6747, 0], ["Sc", "2b", 0, 0, 0.5], ["Al", "4h", 0.3783, 0.8783, 0.5]], "relaxed_in": "r²SCAN", "starting_structure": "a calculated one from the Alexandria database"}, "ground_state": {"method": "r²SCAN", "program": "dft", "energy_above_hull_meV_per_atom": 100, "magnetic_order": "none"}, "notes_on_the_results": {"notes": ["The free electrons' plasma energy is 2.54 eV (2.5 across c and 2.7 along c). The mean ε₁ first rises through zero at 0.41 eV, but with an ε₂ of 51 that is too damped to count as a plasmon. The lowest zero that is sharp, or has little loss, is the plasmon at 12.03 eV.", "Up to 8 eV, the mean ε₂ of the transitions between bands has local peaks of 63 at 0.7 eV and 9.6 at 5.2 eV. It is already over 1 at 0.3 eV, the lowest energy that is looked at, so no onset is given. A clear window, in which it stays under 1 just above the plasmon, is looked for only where the plasmon lies under 5 eV.", "At 633 nm, by axis, ε is −1.1 + 14i across c and 0.50 + 17i along c.", "Between 0.5 and 5 eV, a small sphere of it in water absorbs with its most prominent peak at 3.48 eV, where its cross-section for each volume is 68 μm² per μm³ and ε is −3.5 + 5.0i for the polarisation that absorbs most. The sphere's plasmon needs ε₁ near −3.5 and a small ε₂.", "From 3.50 eV to 4.25 eV, ε₁ is negative for one polarisation and positive for another, and that is the widest of several such stretches. But to count as hyperbolic it has to be larger in size than ε₂ in both, and no such range is 0.05 eV wide. Within that stretch it comes nearest at 3.77 eV, where ε is −1.6 + 4.6i across c and 1.6 + 4.8i along c."]}, "run_times": {"this_property": ["r²SCAN single point with independent-particle optics (10 atoms, 192 k-points, 96-point k-mesh for the optics, 176 bands, k·p interpolation between the k-points): 94 s on 4 vCPUs (AMD EPYC)."]}}